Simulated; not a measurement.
{"formula": "Ga4SnSb2Te", "space_group": "I-42m", "property": "shifts of the vibrations at Γ with pressure", "method": {"name": "harmonic modes at Γ, from force constants by displacements in r²SCAN+rVV10, in cells with 2% less and more volume, with the shape and atoms relaxed", "program": "The DFT code, with our own scripts for the modes and their slopes", "known_error": "In our tests on 14 insulators without moments, half of 62 measured slopes, all under 10 cm⁻¹ per GPa, were met within 0.4, and nine in ten within 1.1."}, "notes": ["A Grüneisen parameter is −d ln ν/d ln V, and a slope is that times the frequency over the bulk modulus, both at zero pressure and 0 K.", "In our tests, two codes' Grüneisen parameters differed by up to 0.15 for lines above 170 cm⁻¹, and mostly by up to 0.4 for those from 90 to 150, and none under 90 was compared. For a line near 90 cm⁻¹ that pressure softens fast, they were −5.9 and −4.4.", "Polar modes are taken at their transverse frequencies.", "The values leave out spin–orbit coupling.", "The remaining notes are on the crystal's structure and ground state.", "The ground state's two gaps alone don't show whether spin–orbit coupling has inverted the bands.", "Without spin–orbit coupling, a narrow gap in r²SCAN+rVV10 of a compound of Sb, Te, Hg or Tl can be too wide as well as too narrow.", "With spin–orbit coupling a gap in r²SCAN+rVV10 is usually too narrow, unless the bands are inverted, so it needn't be nearer the real one than the gap without."], "structure": {"cell": {"a": 6.131, "c": 12.32}, "sites": [["Ga", "8i", 0.2408, 0.2408, 0.1265], ["Sn", "2a", 0, 0, 0], ["Sb", "4d", 0, 0.5, 0.25], ["Te", "2b", 0, 0, 0.5]], "relaxed_in": "r²SCAN+rVV10", "starting_structure": "a calculated one from the Alexandria database"}, "values": {"highest_mode_slope_cm-1_per_GPa": 5.2, "highest_mode_gruneisen_parameter": 1.1, "least_gruneisen_parameter_of_modes_from_50_cm-1": -1.9, "modes": [{"frequency_cm-1": 52, "symmetry": "E", "allowed_in": "Raman and infrared", "gruneisen_parameter": -1.9, "slope_cm-1_per_GPa": -1.9, "kinetic_energy_and_motion": "Ga 43%, Sb 29%"}, {"frequency_cm-1": 74, "symmetry": "E", "allowed_in": "Raman and infrared", "gruneisen_parameter": -0.1, "slope_cm-1_per_GPa": -0.1, "kinetic_energy_and_motion": "Ga 48%, Sb 23%, Sn 19%"}, {"frequency_cm-1": 76, "symmetry": "B1", "allowed_in": "Raman", "gruneisen_parameter": -0.2, "slope_cm-1_per_GPa": -0.3, "kinetic_energy_and_motion": "Sb 62%, Ga 38%"}, {"frequency_cm-1": 79, "symmetry": "B2", "allowed_in": "Raman and infrared", "gruneisen_parameter": -0.3, "slope_cm-1_per_GPa": -0.4, "kinetic_energy_and_motion": "Ga 38%, Sn 34%, Te 27%"}, {"frequency_cm-1": 130, "symmetry": "E", "allowed_in": "Raman and infrared", "gruneisen_parameter": 1.6, "slope_cm-1_per_GPa": 4.2, "kinetic_energy_and_motion": "Te 40%, Sb 38%, Sn 18%"}, {"frequency_cm-1": 140, "symmetry": "B2", "allowed_in": "Raman and infrared", "gruneisen_parameter": 1.9, "slope_cm-1_per_GPa": 5.3, "kinetic_energy_and_motion": "Te 52%, Sb 25%; stretches Ga–Te"}, {"frequency_cm-1": 166, "symmetry": "A1", "allowed_in": "Raman", "gruneisen_parameter": 1.3, "slope_cm-1_per_GPa": 4.3, "kinetic_energy_and_motion": "Ga 100%; stretches Ga–Te"}, {"frequency_cm-1": 180, "symmetry": "E", "allowed_in": "Raman and infrared", "gruneisen_parameter": 1.9, "slope_cm-1_per_GPa": 6.7, "kinetic_energy_and_motion": "Ga 47%, Sb 30%, Te 19%; stretches Ga–Te and Ga–Sb"}, {"frequency_cm-1": 180, "symmetry": "A2", "allowed_in": "neither Raman nor infrared", "gruneisen_parameter": 1.2, "slope_cm-1_per_GPa": 4.2, "kinetic_energy_and_motion": "Ga 100%; stretches Ga–Sb"}, {"frequency_cm-1": 182, "symmetry": "B2", "allowed_in": "Raman and infrared", "gruneisen_parameter": 1.61, "slope_cm-1_per_GPa": 5.8, "kinetic_energy_and_motion": "Ga 47%, Sb 35%"}, {"frequency_cm-1": 207, "symmetry": "B1", "allowed_in": "Raman", "gruneisen_parameter": 1.68, "slope_cm-1_per_GPa": 6.8, "kinetic_energy_and_motion": "Ga 62%, Sb 38%; stretches Ga–Sb"}, {"frequency_cm-1": 210, "symmetry": "A1", "allowed_in": "Raman", "gruneisen_parameter": 1.02, "slope_cm-1_per_GPa": 4.2, "kinetic_energy_and_motion": "Ga 100%"}, {"frequency_cm-1": 214, "symmetry": "E", "allowed_in": "Raman and infrared", "gruneisen_parameter": 1.49, "slope_cm-1_per_GPa": 6.2, "kinetic_energy_and_motion": "Ga 59%, Sb 37%; stretches Ga–Sb"}, {"frequency_cm-1": 232, "symmetry": "E", "allowed_in": "Raman and infrared", "gruneisen_parameter": 1.18, "slope_cm-1_per_GPa": 5.4, "kinetic_energy_and_motion": "Ga 62%, Sn 27%"}, {"frequency_cm-1": 241, "symmetry": "B2", "allowed_in": "Raman and infrared", "gruneisen_parameter": 1.1, "slope_cm-1_per_GPa": 5.2, "kinetic_energy_and_motion": "Ga 64%, Sn 28%"}], "bulk_modulus_GPa": 51, "percent_change_of_axes_for_1_percent_of_volume": {"a": 0.33, "c": 0.33}}, "ground_state": {"method": "r²SCAN+rVV10", "program": "dft", "energy_above_hull_meV_per_atom": 21, "magnetic_order": "none"}, "notes_on_the_results": {"notes": ["A separate calculation of its harmonic spectrum, by frozen waves, found no imaginary mode at its own wavevectors."]}, "run_times": {"this_property": ["r²SCAN+rVV10 relaxation in a fixed cell, 5 runs (8 atoms, 200 k-points): from 7 s to 10 s (both of those: 2 steps) on 16 vCPUs (AMD EPYC), summing to 42 s.", "r²SCAN+rVV10 finite-difference Γ-point phonons with their ground state, 4 runs (8 atoms): from 85 s (200 k-points) to 4.1 min (800 k-points) on 16 vCPUs (AMD EPYC), summing to 13 min.", "Together these used 3.7 vCPU-hours."]}}